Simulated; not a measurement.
{"formula": "YBiSe3", "space_group": "R3m", "property": "one free layer's structure and bands, and the energy to peel it off the crystal", "method": {"name": "r²SCAN+rVV10", "program": "dft", "known_error": "In our tests its exfoliation energies lay within the wide scatter of measurements for three crystals and 35% under the one measurement for a fourth, the gaps of 11 monolayers were on average a fifth narrower than tunnelling spectra give on a substrate (which itself narrows them), and the ionisation energies of three dichalcogenides were within 0.15 eV of the usual values on a substrate, so that with the narrow gaps their affinities came out 0.4 to 0.6 eV too large, while wide-gap BN's ionisation energy was 1.5 eV too small."}, "notes": ["A layer's two faces differ, and the crystal's layers all point one way, so the free layer's energy includes that of the field across it, which the crystal lacks.", "Here k is in the reciprocal vectors of the layer's cell.", "The layer is polar, so its ionisation energies and affinities are for its lower face and then its upper one, by the heights in its structure.", "The layer's values leave out spin–orbit coupling, which can narrow a gap by up to about 1 eV, and move its edges, where they have Bi states.", "The shortest contact between the crystal's layers is Se–Se.", "The layer was relaxed with about 14 Å of vacuum between its images, keeping its symmetry, and wasn't tested for distortions or unstable vibrations. Its cell is converged to about 0.3% by its stress, with any steps made between relaxations in fixed cells.", "The space group and the ground state are the bulk crystal's, as are the sizes of the errors in the later notes, though their warnings about the method hold for the layer too.", "The remaining notes are on the crystal's structure and ground state.", "Without spin–orbit coupling, the gap in r²SCAN+rVV10 of a compound of Pb, Bi or Po can be far wider than the real one, as it is in PbTe and Bi₂Te₃.", "With spin–orbit coupling a gap in r²SCAN+rVV10 is usually too narrow, so it needn't be nearer the real one than the gap without."], "caution": "Some of these results are doubtful; see the notes after them.", "structure": {"free_layer": {"layer_group_in_its_standard_setting": "p3m1", "cell": {"a": 4.135, "b": 4.135, "gamma": 120.0}, "columns": ["element", "x", "y", "height_Å"], "atoms": [["Y", 0.0, 0.0, 2.009], ["Bi", 0.3333, 0.6667, -1.822], ["Se", 0.0, 0.0, -3.359], ["Se", 0.6667, 0.3333, 0.161], ["Se", 0.3333, 0.6667, 3.359]], "relaxed_in": "r²SCAN+rVV10"}, "bulk_crystal": {"cell": {"a": 4.126, "c": 29.045}, "sites": [["Y", "3a", 0, 0, 0], ["Bi", "3a", 0, 0, 0.201], ["Se", "3a", 0, 0, 0.3815], ["Se", "3a", 0, 0, 0.6048], ["Se", "3a", 0, 0, 0.8151]], "relaxed_in": "r²SCAN+rVV10", "starting_structure": "a calculated one, made by putting other elements into a structure from the Materials Project or the Crystallography Open Database and relaxing it with the learned potential PET-OMat"}}, "values": {"exfoliation_energy_meV_per_Å2": 20.3, "exfoliation_energy_meV_per_atom": 60, "layer_band_gap_eV": 1.65, "layer_gap_is_direct": false, "layer_least_direct_gap_eV": 1.87, "layer_valence_top_at": "a point near k = (0.08, 0.06)", "layer_conduction_bottom_at": "Γ", "layer_ionisation_energy_eV": [5.99, 7.14], "layer_electron_affinity_eV": [4.35, 5.49], "layer_step_in_vacuum_level_eV": 1.14, "layer_magnetic_order": "none", "layer_thickness_between_outermost_nuclei_Å": 6.72, "layer_strain_when_freed_percent": 0.2, "layer_spacing_in_the_crystal_Å": 9.68, "shortest_contact_between_layers_Å": 3.76}, "ground_state": {"method": "r²SCAN+rVV10", "program": "dft", "energy_above_hull_meV_per_atom": 36, "magnetic_order": "none"}, "notes_on_the_results": {"notes": ["Where the edges lie is less sure than the gap, since other valleys may come close.", "The layer's gap in HSE06 isn't given, since that is set up only for a layer with a gap of its own whose two faces' vacuum levels differ by under 0.5 eV.", "In the DFT code's r²SCAN+rVV10, with no dipole correction, the layer's gap is 0.93 eV with spin–orbit coupling and 1.66 eV without. Without the dipole correction, the field of the layer's images can move both these results, so neither can be set against the 1.65 eV that it has with that correction.", "The gap with spin–orbit coupling isn't given as a value, since its run lacks a dipole correction."]}, "run_times": {"this_property": ["r²SCAN+rVV10 single point, 7 runs (5 atoms): from 6 s to 14 s (both of those: 108 k-points) on 4 vCPUs (AMD EPYC), summing to 66 s.", "r²SCAN+rVV10 relaxation in a fixed cell, 3 runs (5 atoms, 36 k-points, cell with vacuum): from 13 s (5 steps) to 14 s (7 steps) on 4 vCPUs (AMD EPYC), summing to 40 s.", "r²SCAN+rVV10 single point with band energies, 8 runs (5 atoms, 36 k-points, cell with vacuum): from 13 s (bands at 34 k-points) to 24 s (bands at 42 k-points) on 4 vCPUs (AMD EPYC), summing to 2.4 min.", "r²SCAN+rVV10+SOC single point with band energies (5 atoms, 25 k-points, bands at 11 k-points, cell with vacuum): 21 s on 4 vCPUs (AMD EPYC).", "r²SCAN+rVV10+SOC single point with band energies (5 atoms, 25 k-points, with a search for the band edges over many further k-points, cell with vacuum): 9 s on 16 vCPUs (AMD EPYC).", "Together these used 20 vCPU-minutes."]}}